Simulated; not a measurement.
{"formula": "LaPd2Ge3", "space_group": "I4/mmm", "property": "electric field gradients and quadrupole couplings", "method": {"name": "r²SCAN", "program": "our DFT code", "known_error": "In our tests on 74 crystals, 83 quadrupole couplings of various elements lay typically 10% from the measured ones, and within 25% four times in five, though small ones can be far off."}, "notes": ["The gradients are for atoms at rest. Vzz is the tensor's principal value of largest size. A coupling is the size of eQVzz/h, for the isotope's tabulated quadrupole moment Q (Stone, IAEA, INDC(NDS)-0833, 2021). A site's number counts its element's sites in the structure's order."], "caution": "Some of these results are doubtful; see the notes after them.", "values": {"sites": {"La": {"Vzz_1e21_V_per_m2": 1.02, "asymmetry": 0.0, "Vzz_axis": "along c", "isotope": "139La", "quadrupole_coupling_size_MHz": 5.06, "highest_NQR_line_MHz": 1.08}, "Pd1": {"Vzz_1e21_V_per_m2": 1.23, "asymmetry": 0.0, "isotope": "105Pd", "quadrupole_coupling_size_MHz": 19.7, "highest_NQR_line_MHz": 5.91}, "Pd2": {"Vzz_1e21_V_per_m2": -3.95, "asymmetry": 0.0, "isotope": "105Pd", "quadrupole_coupling_size_MHz": 63.1, "highest_NQR_line_MHz": 18.9}, "Ge1": {"Vzz_1e21_V_per_m2": 0.64, "asymmetry": 0.0, "isotope": "73Ge", "quadrupole_coupling_size_MHz": 3.05, "highest_NQR_line_MHz": 0.508}, "Ge2": {"Vzz_1e21_V_per_m2": 10.5, "asymmetry": 0.68, "isotope": "73Ge", "quadrupole_coupling_size_MHz": 49.8, "highest_NQR_line_MHz": 7.98}}}, "structure": {"cell": {"a": 4.322, "c": 25.375}, "sites": [["La", "4e", 0, 0, 0.15], ["Pd", "4d", 0, 0.5, 0.25], ["Pd", "4e", 0, 0, 0.4023], ["Ge", "4e", 0, 0, 0.3028], ["Ge", "8g", 0, 0.5, 0.0484]], "relaxed_in": "r²SCAN", "starting_structure": "a calculated one from the Alexandria database"}, "ground_state": {"method": "r²SCAN", "program": "our DFT code", "energy_above_hull_meV_per_atom": 64, "magnetic_order": "none"}, "notes_on_the_results": {"notes": ["At La, a coarser mesh of k-points changes the gradient by 12%.", "The gradient at Pd1 and Pd2 is what is left of large parts that cancel. In our repeats of gradients over 0.3 × 10²¹ V/m² that passed our other checks, our DFT code's and VASP's sizes differed by over a quarter at 3 of 36 sites of Pd and 12 of 55 of Pt.", "At Pd1, Pd2, Ge1 and Ge2, a coarser mesh of k-points may change the gradient by up to a quarter, or by 0.04 × 10²¹ V/m² where it is small."]}, "run_times": {"this_property": ["Our DFT code, r²SCAN single point with electric field gradients (12 atoms, 1,125 k-points): 19 s on 16 vCPUs (Intel Xeon).", "Our DFT code, r²SCAN single point with electric field gradients (12 atoms, 400 k-points): 28 s on 4 vCPUs (Intel Xeon).", "Together these used 6.9 vCPU-minutes."]}}